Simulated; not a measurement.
{"formula": "LaRh4B", "space_group": "P6/mmm", "property": "plasma frequency and Fermi velocity", "method": {"name": "r²SCAN", "program": "The DFT code and BoltzTraP2 26.3.1", "known_error": "In our tests on 28 metals, its plasma frequencies missed the measured ones by 13% in the median and were mostly too high, most of all in the magnets Fe and FeSn, at 1.7 and 2.6 times the measured."}, "notes": ["BoltzTraP2 interpolated the bands from 1482 irreducible k-points. The sums over the Fermi surface are at 300 K, without spin–orbit coupling. The plasma frequency is Drude's, unscreened. All electrons are taken to have one mean free path λ, which isn't calculated. Correlations that make electrons heavier are left out."], "values": {"plasma_frequency_eV": 3.87, "rms_fermi_velocity_1e5_m_per_s": 3.03, "resistivity_times_mean_free_path_1e-16_ohm_m2": 10.8, "lowest_plasma_frequency_eV": 3.23, "highest_plasma_frequency_eV": 4.91, "resistivity_times_mean_free_path_along_best_axis_1e-16_ohm_m2": 7.17, "resistivity_times_mean_free_path_along_worst_axis_1e-16_ohm_m2": 14.5}, "structure": {"cell": {"a": 5.409, "c": 7.398}, "sites": [["La", "1a", 0, 0, 0], ["La", "1b", 0, 0, 0.5], ["Rh", "2c", "1/3", "2/3", 0], ["Rh", "6i", 0.5, 0, 0.2971], ["B", "2d", "1/3", "2/3", 0.5]], "relaxed_in": "r²SCAN", "starting_structure": "a calculated one from the Alexandria database"}, "ground_state": {"method": "r²SCAN", "program": "dft", "energy_above_hull_meV_per_atom": 45, "magnetic_order": "none"}, "notes_on_the_results": {"notes": ["The plasma frequency is 3.23 eV in the ab plane and 4.91 along c, with a root mean square of 3.87. On their own k-mesh, these sums have 0.98 states per eV and atom at the Fermi level.", "The resistivity times λ is 14.5 × 10⁻¹⁶ Ω m² in the ab plane and 7.17 along c, with a harmonic mean of 10.8."]}, "run_times": {"this_property": ["r²SCAN single point with band energies (12 atoms, 384 k-points, bands at 48 k-points): 22 s on 4 vCPUs (AMD EPYC).", "r²SCAN single point with band energies, 9 runs (12 atoms, 384 k-points): from 9 s (bands at 95 k-points) to 39 s (bands at 231 k-points) on 16 vCPUs, summing to 3.1 min.", "BoltzTraP2, band interpolation and Boltzmann transport, 5 runs (12 atoms, 8 bands): from 4 s (48 irreducible k-points) to 19 s (1,482 irreducible k-points) on 4 vCPUs (Intel Xeon), summing to 38 s.", "Together these used 54 vCPU-minutes."]}}